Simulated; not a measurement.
{"formula": "PdF2", "space_group": "Pbca", "property": "refractive index and optical absorption", "method": {"name": "r²SCAN by independent particles, moved to HSE06's gap, without excitons, local fields, phonons or spin–orbit coupling", "program": "dft", "known_error": "In our tests on 54 crystals with direct gaps over 1.2 eV, it missed the refractive index measured below the gap by 3% on average, while Abbe numbers were about a quarter too high, and absorption near the edge was often only half the measured."}, "notes": ["If this gap lies between the filled and the empty d levels of Pd, excitations within that shell can absorb light far below it.", "The onsets share the error of HSE06's gap. We have no test on such crystals, and in our tests on nine compounds of Pd, Pt or Ir without moments, none an oxide, fluoride or chloride, HSE06 missed the measured gap by 0.3 eV on average, either way."], "caution": "Some of these results are doubtful; see the notes after them.", "structure": {"cell": {"a": 4.445, "b": 5.364, "c": 7.014}, "sites": [["Pd", "4a", 0, 0, 0], ["F", "8c", 0.1643, 0.1917, 0.3829]], "relaxed_in": "r²SCAN", "starting_structure": "a calculated one from the Open Quantum Materials Database"}, "values": {"refractive_index_at_long_wavelengths": 2.06, "electronic_permittivity": 4.24, "refractive_index_at_589_nm": 2.25, "refractive_index_at_589_nm_by_polarisation": {"along a": 2.26, "along b": 2.46, "along c": 2.01}, "birefringence_at_long_wavelengths": 0.381, "birefringence_at_589_nm": 0.455, "abbe_number": null, "onset_of_direct_absorption_at_1_per_μm_eV": 2.74, "onset_above_band_gap_eV": 0.02, "onset_of_direct_absorption_at_10_per_μm_eV": 2.81, "direct_absorption_at_589_nm_per_μm": 0, "efficiency_of_an_ideal_solar_cell_0.5_μm_thick_by_direct_absorption_percent": 8.0}, "ground_state": {"method": "r²SCAN", "program": "dft", "energy_above_hull_meV_per_atom": 54, "magnetic_order": "none"}, "notes_on_the_results": {"notes": ["Every transition is moved up by 1.70 eV, which makes the least direct gap 2.74 eV, as in HSE06. That is also its band gap, to within 0.02 eV.", "The transition across r²SCAN's least direct gap, at Γ, is forbidden or nearly so: its Kane energy 2|p|²/m is under 0.01 eV. No transition at that point up to 3.0 eV higher has a mean Kane energy of 1 eV. But absorption is strong just above that gap, so the transition across the least direct gap doesn't describe the edge.", "The polarisations' onsets lie close together: their spread, from where one reaches 1 per μm to where all do, is 0.01 eV.", "Up to 10 eV, the mean ε₂, smoothed by 0.1 eV, has peaks of 6.3 at 4.0 eV and 4.2 at 8.7 eV.", "The mean index rises by 0.2522 from 656 to 486 nm, for an Abbe number of 5.0, which doesn't count, since the crystal absorbs at or near those wavelengths.", "Sunlight (AM1.5G) offers 3.8 mA/cm² above the band gap of 2.72 eV, of which a film 500 nm thick on a mirror, with no reflection at its front, absorbs 3.6. With only the radiative loss of a perfect absorber with that gap, a film's efficiency would be 8.0%. That is as uncertain as the absorption near the edge.", "The shift exceeds the gap that it corrects, so the strength of the absorption near the edge is uncertain. Local fields would lower the index and the absorption most for light polarised perpendicular to its layers. In our tests on four layered semiconductors, that index less the one within the layers was 0.2 to 0.6 too high, so a large birefringence may be half the real one, and a small one many times too small or of the wrong sign.", "Spin–orbit coupling, which is left out, narrows the band gap by 0.07 eV, and may move the onsets by as much.", "The remaining notes are on the crystal's structure and ground state.", "The crystal's relaxation moved far from the starting structure.", "The crystal lies 54 meV per atom above another structure of this formula, a measured one (COD 1008246) in space group Pa-3.", "Another structure of this formula, a measured one (COD 2310524) in space group P4_2/mnm, lies 52 meV per atom below the crystal.", "In our tests on compounds of Rh, Ir, Pd, Pt or Au with oxygen or a halogen, so narrow a gap in r²SCAN was typically 45 to 65% narrower than HSE06's, which may itself be too wide."]}, "run_times": {"this_property": ["HSE06 single point with band energies (12 atoms, 108 k-points, bands at 7 k-points): 24 s on 16 vCPUs (AMD EPYC).", "r²SCAN single point with independent-particle optics (12 atoms, 200 k-points, 100-point k-mesh for the optics, 121 bands, k·p interpolation between the k-points): 61 s on 4 vCPUs (AMD EPYC).", "r²SCAN single point with independent-particle optics (12 atoms, 200 k-points, 1 k-point for the optics, 36 empty bands): 17 s on 4 vCPUs (AMD EPYC).", "Together these used 12 vCPU-minutes."]}}